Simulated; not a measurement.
{"formula": "GeTe", "space_group": "Cmcm", "property": "refractive index and optical absorption", "method": {"name": "r²SCAN+rVV10 by independent particles, moved to HSE06's gap, without excitons, local fields, phonons or spin–orbit coupling", "program": "dft", "known_error": "In our tests on 54 crystals with direct gaps over 1.2 eV, it missed the refractive index measured below the gap by 3% on average, while Abbe numbers were about a quarter too high, and absorption near the edge was often only half the measured."}, "notes": ["Local fields would lower the index and the absorption most for light polarised perpendicular to its layers. In our tests on four layered semiconductors, that index less the one within the layers was 0.2 to 0.6 too high, so a large birefringence may be half the real one, and a small one many times too small or of the wrong sign. If p, d or f levels of Te form a band edge, spin–orbit coupling mixes them, which can shrink the spread between polarisations.", "Coordinates of k are in the reciprocal axes of the conventional cell."], "caution": "Some of these results are doubtful; see the notes after them.", "values": {"refractive_index_at_long_wavelengths": 6.37, "electronic_permittivity": 43.9, "refractive_index_at_589_nm": 3.18, "refractive_index_at_589_nm_by_polarisation": {"along a": 2.52, "along b": 4.58, "along c": 2.43}, "birefringence_at_long_wavelengths": 3.929, "birefringence_at_589_nm": 2.151, "abbe_number": null, "onset_of_direct_absorption_at_1_per_μm_eV": 0.82, "onset_above_band_gap_eV": 0.32, "onset_of_direct_absorption_at_10_per_μm_eV": 0.92, "direct_absorption_at_589_nm_per_μm": 110, "efficiency_of_an_ideal_solar_cell_0.5_μm_thick_by_direct_absorption_percent": 11.6}, "measured": ["Measured on GeTe (R3m): electronic permittivity 36 (295 K).", "Measured on GeTe (R3m): electronic permittivity 37 (crystalline, degenerate p-type).", "Measured on GeTe (distorted rock-salt, R3m): refractive index 6 (electronic part, low-frequency (long-wavelength) limit).", "Measured on GeTe (R3m): refractive index 6.", "Measured on GeTe (R3m): refractive index 6 (polycrystal, 298 K, zero-frequency limit, electronic part only)."], "structure": {"cell": {"a": 4.216, "b": 12.279, "c": 4.269}, "sites": [["Ge", "4c", 0, 0.1479, 0.25], ["Te", "4c", 0, 0.3675, 0.25]], "relaxed_in": "r²SCAN+rVV10", "starting_structure": "a calculated one from the Open Quantum Materials Database"}, "ground_state": {"method": "r²SCAN+rVV10", "program": "dft", "energy_above_hull_meV_per_atom": 83, "magnetic_order": "none"}, "notes_on_the_results": {"notes": ["Every transition is moved up by 0.31 eV, which makes the least direct gap 0.82 eV, as in HSE06. The band gap in HSE06 is 0.50 eV, and without phonons nothing is absorbed between the two.", "The transition across r²SCAN+rVV10's least direct gap, at a point near k = (0, 0, 0.43), is allowed: its Kane energy 2|p|²/m is 8.87 eV, as a mean over polarisations (27 along a, 0.00 along b and 0.00 along c).", "Some polarisation reaches 1 per μm at 0.82 eV, and at 1.18 eV all of them do, a spread of 0.36 eV. By axis, it is first reached at 0.82 eV along a, 1.18 eV along b and 0.86 eV along c.", "Up to 8 eV, the mean ε₂, smoothed by 0.1 eV, has peaks of 124 at 1.6 eV, 11 at 3.8 eV and 4.7 at 7.0 eV.", "Light of 589 nm lies above the direct gap, so the index there is the real part of a complex one, which we haven't tested and which can change fast with the wavelength. The mean index doesn't rise from 656 nm to 486, where it is 4.15 and 2.97, so it has no Abbe number.", "The mean indices, the absorption, its onsets and the efficiency are from n and k averaged over the three principal polarisations, whose permittivities are the eigenvalues of the complex tensor. The electronic permittivity is the mean of those eigenvalues in the static limit, and so needn't be the mean index squared. At 589 nm the three polarisations have indices of 2.43, 2.52 and 4.58, and coefficients 4πk/λ of 157, 160 and 26 per μm. Where the polarisations differ much, a real film or powder can be far from their mean, depending on its grains' size and orientation. For the first and second polarisations, ε₁ is negative, and a flat face would reflect 85% of the light, so the coefficient says how fast light dies away inside the crystal, and not how much of a beam is absorbed. Strong transitions at lower photon energies push at least one polarisation's ε₁ near or below zero there. Local fields and those transitions' lifetimes would move and weaken that resonance, so the values at this wavelength are only rough.", "Sunlight (AM1.5G) offers 66.7 mA/cm² above the band gap of 0.50 eV, of which a film 500 nm thick on a mirror, with no reflection at its front, absorbs 53.1 by direct transitions. With only the radiative loss of a perfect absorber with that gap, a film's efficiency would be 11.6%.", "Spin–orbit coupling, which is left out, narrows the least direct gap by 0.06 eV, and may move the onsets by as much.", "The onsets share the error of HSE06's gap. In our tests on 27 semiconductors to which it gave under 1 eV, HSE06 missed the measured gap by 0.2 eV on average.", "The remaining notes are on the crystal's structure and ground state.", "The crystal lies 83 meV per atom above another structure of this formula, one from Alexandria in space group R-3m.", "Another structure of this formula, one from the Materials Project in space group R3m, lies 58 meV per atom below the crystal.", "In r²SCAN+rVV10, a gap as narrow as this crystal's is often half the real one, or less."]}, "run_times": {"this_property": ["HSE06 single point with band energies, 4 runs (4 atoms, 189 k-points): from 16 s (bands at 8 k-points) to 20 s (bands at 12 k-points) on 16 vCPUs (AMD EPYC), summing to 69 s.", "r²SCAN+rVV10 single point with independent-particle optics (4 atoms, 288 k-points, 51 bands, k·p interpolation between the k-points): 24 s on 4 vCPUs (AMD EPYC).", "r²SCAN+rVV10 single point with independent-particle optics (4 atoms, 288 k-points, 1 k-point for the optics, 7 empty bands): 12 s on 4 vCPUs (AMD EPYC).", "Together these used 21 vCPU-minutes."]}}